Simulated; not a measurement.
{"formula": "BaCaTe4", "space_group": "P4/nbm", "property": "Seebeck coefficient against doping and temperature", "of": {"carriers": "electrons"}, "method": {"name": "Boltzmann equation at a constant relaxation time, on HSE06's bands with spin–orbit coupling, as our own script fitted them to its levels and r²SCAN's", "program": "The DFT code and BoltzTraP2 26.3.1", "known_error": "In our tests on 16 doped crystals with gaps under 1 eV in r²SCAN, it missed 66 measured coefficients by 20 μV/K in the median, and nine in ten by under 70. Our checks add no k-points between the lines that a note describes, so a value can occasionally be off by several times what they show, above all where many bands cross near an edge, as in a supercell."}, "notes": ["Each mass is that of one parabolic band with as many electrons and the same conductivity or Seebeck coefficient. Those are of the electrons alone, and count the undoped crystal's own among them.", "The values without an axis are for grains of all orientations side by side.", "While one sign of carrier conducts, the coefficient depends on how the relaxation time changes with energy, and not on its length. The second set of values has scattering in proportion to the density of states, which in doped crystals missed measurements by more, nearly always falling short, and sometimes had the wrong sign.", "Doping only moves the Fermi level in the static crystal's bands, which is crude at 10²¹ per cm³. Phonon drag and polarons are left out, and whether the crystal can be so doped or so heated isn't calculated."], "caution": "Some of these results are doubtful; see the notes after them.", "structure": {"origin_choice": 2, "cell": {"a": 7.005, "c": 8.461}, "sites": [["Ba", "2a", 0.25, 0.25, 0], ["Ca", "2b", 0.25, 0.25, 0.5], ["Te", "8m", 0.1091, 0.8909, 0.2734]], "relaxed_in": "r²SCAN+rVV10", "starting_structure": "a calculated one from the Alexandria database"}, "values": {"net_doping_per_cm3": [1e+18, 1e+19, 1e+20, 1e+21], "seebeck_coefficient_microvolt_per_K": {"300 K": [-602, -405, -220, -91], "600 K": [-715, -520, -326, -153], "900 K": [-262, -555, -376, -188]}, "seebeck_coefficient_with_scattering_by_density_of_states_microvolt_per_K": {"300 K": [-527, -330, -146, -39], "600 K": [-602, -441, -249, -107], "900 K": [387, -330, -323, -162]}, "seebeck_coefficient_by_axis_microvolt_per_K": {"a": {"300 K": [-603, -406, -222, -91], "600 K": [-717, -522, -327, -154], "900 K": [-264, -556, -378, -189]}, "c": {"300 K": [-585, -388, -202, -73], "600 K": [-688, -494, -300, -131], "900 K": [-225, -528, -351, -166]}}, "conductivity_over_relaxation_time_1e18_per_ohm_m_s": {"300 K": [0.06, 0.6, 5.8, 49], "600 K": [0.051, 0.51, 5.0, 45], "900 K": [0.11, 0.47, 4.5, 43]}, "conductivity_over_relaxation_time_by_axis_1e18_per_ohm_m_s": {"a": {"300 K": [0.085, 0.85, 8.2, 70], "600 K": [0.073, 0.73, 7.2, 65], "900 K": [0.16, 0.67, 6.5, 61]}, "c": {"300 K": [0.011, 0.11, 1.0, 6.7], "600 K": [0.0078, 0.078, 0.75, 5.9], "900 K": [0.016, 0.063, 0.61, 5.2]}}, "undoped_seebeck_coefficient_microvolt_per_K": {"600 K": 35, "900 K": 11}, "undoped_seebeck_coefficient_with_scattering_by_density_of_states_microvolt_per_K": {"600 K": 631, "900 K": 432}, "undoped_seebeck_coefficient_by_axis_microvolt_per_K": {"a": {"600 K": 30, "900 K": 10}, "c": {"600 K": null, "900 K": null}}, "undoped_conductivity_over_relaxation_time_1e18_per_ohm_m_s": {"600 K": 0.0045, "900 K": 0.11}, "undoped_conductivity_over_relaxation_time_by_axis_1e18_per_ohm_m_s": {"a": {"600 K": 0.0063, "900 K": 0.16}, "c": {"600 K": 0.00077, "900 K": 0.016}}, "undoped_carriers_of_each_sign_per_cm3": {"600 K": 3.6e+16, "900 K": 9.8e+17}, "fermi_level_above_the_conduction_band_bottom_eV": {"300 K": [-0.11, -0.05, 0.02, 0.13], "600 K": [-0.29, -0.17, -0.05, 0.1], "900 K": [-0.46, -0.32, -0.14, 0.07]}, "conductivity_mass_in_electron_masses": {"300 K": [0.47, 0.47, 0.48, 0.57], "600 K": [0.55, 0.55, 0.56, 0.62], "900 K": [0.62, 0.62, 0.62, 0.66]}, "seebeck_mass_in_electron_masses": {"300 K": [2.3, 2.3, 2.5, 3.2], "600 K": [2.9, 2.9, 2.9, 3.1], "900 K": [2.9, 2.9, 2.9, 2.9]}, "highest_power_factor_over_relaxation_time_1e10_W_per_m_K2_s": {"300 K": 41, "600 K": 110, "900 K": 150}, "doping_at_that_power_factor_per_cm3": {"300 K": 7e+20, "600 K": 1e+21, "900 K": 1e+21}, "seebeck_coefficient_at_that_power_factor_microvolt_per_K": {"300 K": -107, "600 K": -153, "900 K": -188}, "gap_of_these_bands_eV": 0.8}, "ground_state": {"method": "r²SCAN+rVV10", "program": "dft", "energy_above_hull_meV_per_atom": 34, "magnetic_order": "none"}, "notes_on_the_results": {"notes": ["The bands are r²SCAN's, corrected by a fit to HSE06's own levels at 34 k-points. Near the edges the fit misses a point that is left out of it by about 4 meV, on average.", "The bands have a gap of 0.80 eV, against a gap of 0.46 eV in r²SCAN with spin–orbit coupling. HSE06 was made self-consistent on a thin k-mesh, which can widen a narrow gap by about 0.05 eV.", "Within 0.3 eV of their bottom, the conduction bands have minima at a point near k = (0.27, 0.27, 0) (4 valleys) and at M (one valley, 0.16 eV higher). Here k is in the reciprocal axes of the conventional cell. Valleys with a barrier of under 15 meV between them count as one. Where two bands cross, the interpolation can make the crossing look like a valley.", "The sums count the calculated bands' states within 1.2 eV of the band edges, with BoltzTraP2's limit on the Fermi function's argument (fd._FD_XMAX) set to 60. For the second set, our script finds the mean squared velocity at each energy in bins of 0.005 meV, on up to eight randomly shifted k-meshes.", "BoltzTraP2 interpolated the bands from 533 k-points that symmetry leaves distinct, and misses further points near the edges by about 2 meV. The crystal's lattice planes lie up to 8.5 Å apart, so each k-point near a band edge was put on a line of 12 across the zone, at right angles to those planes. As a check, the sums were repeated with lines of half as many, and with a Fourier series that is smoother from one line to the next, each time with other random shifts. That changes the given tables of Seebeck coefficients and conductivities by 5% or less, with a coefficient's size taken as at least 86 μV/K and at most 500. Any that it changes by over 5%, or doesn't give, is null, as is an axis's coefficient wherever its conductivity is. So is any mass or power factor that rests on one, or itself changes by over 10%, or whose best doping isn't settled.", "The undoped crystal's own electrons and holes change the coefficient by 10 μV/K or more up to 10¹⁹ per cm³ at 900 K, and the second set's often at heavier doping and lower temperature too. Those values hang on the gap, and on giving electrons and holes the same relaxation time.", "The undoped values hang on the gap, and the coefficient above all on the assumption that electrons and holes have the same relaxation time. At 600 K they hold only for a perfect crystal, since a real one's defects can outnumber so few carriers. At 300 K so few carriers cross the gap that they aren't given.", "The highest power factor is sought among the dopings of 10¹⁷ to 10²¹ per cm³ that give the coefficient the carriers' own sign, and leave the Fermi level within 0.5 eV of the gap. At 600 and 900 K it is still rising at one of those limits.", "The remaining notes are on the crystal's structure and ground state.", "In r²SCAN+rVV10, a gap as narrow as this crystal's is often half the real one, or less."]}, "run_times": {"this_property": ["r²SCAN single point, 2 runs (12 atoms): 8 s (36 k-points) and 15 s (96 k-points) on 4 vCPUs.", "r²SCAN single point with band energies, 2 runs (12 atoms, 64 k-points): 14 s (bands at 10 k-points) and 2.0 min (bands at 39 k-points) on 4 vCPUs.", "r²SCAN+SOC single point with band energies, 9 runs (12 atoms, 48 k-points): from 21 s (bands at 26 k-points) to 1.8 min (bands at 83 k-points) on 16 vCPUs, summing to 9.5 min.", "Gaussian-process model of a hybrid's correction to the bands, 3 runs: 1 to 2 s each on 4 vCPUs (AMD EPYC), summing to 5 s.", "HSE06+SOC single point with band energies, 2 runs (12 atoms, 8 k-points, light settings): 71 s (bands at 18 k-points) and 2.5 min (bands at 12 k-points) on 32 vCPUs.", "r²SCAN+SOC single point with band energies, 2 runs (12 atoms, 48 k-points): 84 s (bands at 90 k-points) and 99 s (bands at 89 k-points) on 16 vCPUs (Intel Xeon).", "BoltzTraP2, band interpolation and Boltzmann transport, 3 runs (12 atoms, 7 bands): from 10 s (533 irreducible k-points) to 14 s (479 irreducible k-points) on 4 vCPUs (Intel Xeon), summing to 36 s.", "BoltzTraP2, band interpolation and search for valleys (12 atoms, 7 bands, 360 irreducible k-points): 8 s on 4 vCPUs (Intel Xeon).", "Together these used 5.6 vCPU-hours."]}}